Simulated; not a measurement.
{"formula": "Ag2V3TeS6", "space_group": "Pm", "property": "magnetic moments under pressure", "method": {"name": "r²SCAN, from cells of slightly less and more volume with the shape and atoms relaxed, at 0 K", "program": "dft", "known_error": "In our tests of r²SCAN on three strongly magnetic metals, the net moment's fall with pressure was within 12% of the measured one in two of them, but three times too small in YFe₂, and in 29 crystals whose d ln m/d ln V was 1 or more, another meta-GGA found no magnetic order in half, and typically differed by a factor of two in the rest."}, "notes": ["The values leave out spin–orbit coupling.", "The remaining notes are on the crystal's structure and ground state.", "The crystal's structure is within 0.1 Å of space group Amm2."], "caution": "Some of these results are doubtful; see the notes after them.", "values": {"log_moment_slope_with_log_volume": 9.94, "hydrostatic_bulk_modulus_GPa": 57.8}, "structure": {"cell": {"a": 5.583, "b": 8.03, "c": 5.586, "beta": 119.97}, "sites": [["Ag", "1a", 0, 0, 0], ["Ag", "1a", 0.3302, 0, 0.6595], ["V", "1b", 0.0125, 0.5, 0.3503], ["V", "1b", 0.3318, 0.5, 0.0039], ["V", "1b", 0.677, 0.5, 0.6962], ["Te", "1a", 0.6735, 0, 0.351], ["S", "2c", 0.0071, 0.3175, 0.0165], ["S", "2c", 0.3413, 0.317, 0.6826], ["S", "2c", 0.6728, 0.3282, 0.3515]], "relaxed_in": "r²SCAN", "starting_structure": "a measured one from the Crystallography Open Database"}, "ground_state": {"method": "r²SCAN", "program": "dft", "energy_above_hull_meV_per_atom": 0, "magnetic_order": "antiferromagnetic"}, "notes_on_the_results": {"notes": ["With 2% less and more volume (steps of 0.02 in ln V), and the shape and atoms relaxed, in the same magnetic order, the pressure changes by +1.15 and −1.17 GPa, which is a bulk modulus of 57.8 GPa. Each 1% of volume changes a by 0.43%, b by 0.13% and c by 0.45%, and the angles too.", "The integral of the spin density's size, which is 0.27 μB per atom, changes by −24.75% when squeezed and by +15.00% when stretched, so d ln m/d ln V is 9.94.", "Its elastic constants give a hydrostatic bulk modulus of 62.0 GPa instead, so the modulus and any slopes are rough.", "The remaining notes are on the crystal's structure and ground state.", "The crystal's relaxation began in space group P-62m with 12 atoms in the primitive cell, and didn't keep that symmetry.", "DFT often gives a metal weak moments that the real one lacks, so this one's may not be real.", "Against the structure on which the magnetic orders were first compared, the lowest one's relaxation strains the crystal by up to 1.1% and shifts atoms by up to 0.10 Å.", "The ground state's bands, in r²SCAN, touch or overlap only slightly, and that functional can close a real gap."]}, "run_times": {"this_property": ["r²SCAN relaxation in a fixed cell, 7 runs (24 atoms, 210 k-points, spin-polarised): from 1.8 min (2 steps) to 3.8 min (7 steps) on 16 vCPUs (AMD EPYC), summing to 21 min."]}}